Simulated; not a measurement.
{"subject": "A step of wet etching: the Si–C bond of Si(OH)₃–CH₃, attacked in water by H₃PO₄, with 3 further water molecules", "context": "The cluster is a free molecule that stands for one site of a low-k organosilicate, with no lattice to hold it. The etchant is met in hot phosphoric acid. Clusters and etchants are crossed systematically, so this needn't be a workable etch, and one step's rate isn't a film's etch rate.", "cluster_smiles": "O[Si:1](O)(O)[CH3:2]", "etchant_smiles": "[OH:3]P(O)(O)=O", "numbered_atoms": "1 is the centre, 2 leaves it, and 3 or an atom like it attacks. Protons on N, O, S and halogens are free to move, so the names are of the starting forms.", "total_charge": 0, "method": {"search": "A learned potential (OrbMol-v2), with a correction for the solvent that we fitted to DFT, searched at random for the complexes, intermediates and saddles, with protons passing directly or by way of the other molecules. It kept only paths on which the named etchant breaks the named bond, though a water may bind the centre too, and which leave the cluster's other bonds whole. So an attack by another of the molecules, on another bond or on a capping group may be faster. Most of that search ran on a quicker network that we taught to copy the potential, which then refined the lowest. All structures are closed shells, so no path by way of radicals, or of the solid's own electrons and holes, was searched.", "structures_and_vibrations": "B3LYP-D4 in PySCF, in a C-PCM continuum of water with SMD's radii (but at least 2 Å for metals), then converged the lowest candidates, followed each saddle downhill to both its ends by relaxations in short steps, and gave the vibrations, by differences of its forces. Its basis is def2-SVP on H to F, and def2-TZVP on heavier atoms without the main groups' f functions, with diffuse functions on N, chalcogens and halogens. Every structure, vibration and energy here is from DFT or beyond. ", "energies": "Final energies are single points by PySCF, in the def2-TZVPD basis with density fitting, in SMD's continuum of water at 25 °C, with SMD18's radii for Br and I and at least 2 Å for each metal. Elements past Kr have def2's scalar-relativistic core potentials, and there is no other relativity, no spin–orbit coupling and no counterpoise correction. The second continuum is C-PCM, with 1.2 times the van der Waals radii (1.32 Å for H, and at least 2.4 Å for metals) and no surface tensions. The values in a vacuum are on the same structures. There most ions with two or more negative charges don't bind their last electrons, which only the basis holds in. CCSD(T) is a composite estimate of its basis limit in a vacuum, with ωB97M-V's solvation energy added: Hartree–Fock in quadruple zeta, MP2's correlation extrapolated from triple and quadruple zeta (both by PySCF), and Psi4's DLPNO-CCSD(T) less its local MP2 in triple zeta, with its normal cut-offs, but for a tight one on pairs and looser ones on triples. The bases are jun-cc-pV(n+d)Z for H, B to F and Al to Cl, cc-pwCVnZ for the d block, and aug-cc-pwCVnZ less its highest diffuse shell for the heavier p block, with core potentials from Cu on. The d block's outer cores and the heavier p block's d shells are correlated, and other cores are frozen. On 14 small reactions of ours, the local approximation was 0.014 eV (0.6% of their mean size) from canonical CCSD(T) on average, and at most 0.04 eV (3%), and bound every complex a little too weakly.", "charges_and_bond_orders": "Charges, Wiberg's bond orders (both in intrinsic atomic orbitals) and frontier levels are ωB97M-V's in SMD. Atoms are numbered by their lines in that point's own structure, and angles are in degrees.", "free_energies": "A free energy adds to each method's energy the zero-point and thermal terms of a rigid rotor and harmonic oscillator, with Grimme's free-rotor entropy for soft modes, at 1 mol/L. Each state is the lowest arrangement that was found for it, with no symmetry number or entropy of conformers, so values are for one bond. Changes of conformer and of hydrogen bonds, the moves of protons away from an intermediate's centre or within the reactants' and products' complexes, and a metal's uptake of water are all taken to be fast.", "barriers_and_rates": "The barrier is the largest rise in free energy along the path, from the separate reactants, their complex, or any intermediate that is reached before that rise's top. B3LYP-D4, with estimated thermal terms, judges which minima off the path are so reached. But where such a minimum seemed deep enough to raise the barrier, and its way in lay within about 30 kJ/mol of that top, ωB97M-V at 25 °C settles it for all methods. Every method's barrier is along the path that is lowest by ωB97M-V, which needn't be its own lowest. Rates are Eyring's, with no tunnelling or recrossing. The continuum is that of pure water at 25 °C at every temperature, which is a rough stand-in for a hot or concentrated bath, and its own entropy is counted in the energy. Bringing molecules together costs a gas's entropy here, so a barrier from the separate reactants probably grows too fast with temperature, by roughly 15 kJ/mol in 100 K, and these rates give no reliable activation energy."}, "known_errors": "These calculations missed their check against measurements, in every method. On 31 measured rates of molecules in water, ωB97M-V's barriers are 13 kJ/mol (17%) off on average, which is over a hundredfold in rate. It orders 49 of 53 clearly different pairs of molecules' rates rightly, but its differences are about as far off as the measured ones are large. Against 19 etch rates of Si, Ge and their compounds, each taken as one site's barrier, it's 27 kJ/mol (30%) off, and orders only 16 of 21 clear pairs rightly, so it doesn't predict selectivities. Its 22 activation energies are 30 kJ/mol (51%) too low on average. No molecule tested an oxidation, fluoride's attack on Si, or any bond of Si or Ge but Si–O, and nothing tested HfO₂, ZrO₂, a low-k film or any III–V compound but AlN. In our own tests, three new searches in place of the one, with an earlier and less thorough way of following them up, moved 102 barriers by 4 kJ/mol (6%) on average, 13 of them by over 10, and by at most 26. Converging and vibrating the structures again in a triple-zeta basis on every atom moved 21 smaller cases' barriers by 1.2 kJ/mol (1.4%) on average, and by at most 4. The forces leave out the grid's response. Adding it, on a finer grid, moved 34 structures' free energies by 0.3 kJ/mol on average (0.4% of a typical barrier), and by at most 3.", "separate_reactants": {"about": "The zero of every level is the cluster alone at 1 mol/L, and the etchant together with its waters at 1 mol/L, each in the continuum.", "cluster": {"centre": "Si2", "centre's_charge": 1.86, "centre's_neighbours": [{"atoms": "Si2–C1", "group": "CH₃, which leaves", "length_ang": 1.842, "bond_order": 0.79, "charge": -0.95}, {"atoms": "Si2–O3", "group": "OH", "length_ang": 1.65, "bond_order": 0.74, "charge": -0.92, "hydrogen_bonds_accepted": 0, "angle_from_the_leaving_atom": 114}, {"atoms": "Si2–O4", "group": "OH", "length_ang": 1.65, "bond_order": 0.74, "charge": -0.92, "hydrogen_bonds_accepted": 0, "angle_from_the_leaving_atom": 114}, {"atoms": "Si2–O5", "group": "OH", "length_ang": 1.651, "bond_order": 0.75, "charge": -0.92, "hydrogen_bonds_accepted": 0, "angle_from_the_leaving_atom": 106}], "highest_filled_eV": -11.13, "lowest_empty_eV": 0.699}, "etchant_with_its_waters": {"molecules": "H₃PO₄ + 3 H₂O", "highest_filled_eV": -11.023, "imaginary_modes_counted_as_real_per_cm": ["14i"]}}, "mechanism": "dissociative: the bond breaks before the new group binds", "lowest_path_found": [{"point": "the reactants' complex", "molecules": "SiCH₆O₃ + H₃PO₄ + 3 H₂O", "free_energy_at_25_C_kJ_per_mol": {"ωB97M-V": 18.0, "PBE0-D3(BJ)": 10.2, "r²SCAN-D4": 8.6, "LC-ωPBE-D3(BJ)": 19.6, "ωB97M-V in C-PCM": 8.6}, "energy_without_thermal_terms_by_ωB97M-V_kJ_per_mol": -53.1, "centre": "Si2", "centre's_charge": 1.83, "centre's_neighbours": [{"atoms": "Si2–C5", "group": "CH₃, which leaves", "length_ang": 1.839, "bond_order": 0.82, "charge": -0.94}, {"atoms": "Si2–O1", "group": "OH", "length_ang": 1.646, "bond_order": 0.77, "charge": -0.93, "hydrogen_bonds_accepted": 0, "angle_from_the_leaving_atom": 109}, {"atoms": "Si2–O3", "group": "OH", "length_ang": 1.667, "bond_order": 0.69, "charge": -0.89, "hydrogen_bonds_accepted": 1, "angle_from_the_leaving_atom": 112}, {"atoms": "Si2–O4", "group": "OH", "length_ang": 1.645, "bond_order": 0.77, "charge": -0.94, "hydrogen_bonds_accepted": 0, "angle_from_the_leaving_atom": 109}]}, {"point": "saddle 1", "what": "Between the two ends of its descents, Si2–C5 breaks, H16 moves from O4 to O11 and H22 moves from O9 to C5.", "unstable_mode_per_cm": "597i", "that_mode_mostly_changes": ["O9–H22", "C5–H22"], "free_energy_at_25_C_kJ_per_mol": {"ωB97M-V": 173.2, "PBE0-D3(BJ)": 158.8, "r²SCAN-D4": 148.5, "LC-ωPBE-D3(BJ)": 171.1, "ωB97M-V in C-PCM": 172.9}, "energy_without_thermal_terms_by_ωB97M-V_kJ_per_mol": 115.1, "centre": "Si2", "centre's_charge": 1.92, "centre's_neighbours": [{"atoms": "Si2–C5", "group": "CH₄, which leaves", "length_ang": 1.998, "bond_order": 0.44, "charge": -0.92}, {"atoms": "Si2–O1", "group": "OH", "length_ang": 1.626, "bond_order": 0.78, "charge": -0.9, "hydrogen_bonds_accepted": 0, "angle_from_the_leaving_atom": 102}, {"atoms": "Si2–O3", "group": "OH", "length_ang": 1.608, "bond_order": 0.83, "charge": -0.92, "hydrogen_bonds_accepted": 0, "angle_from_the_leaving_atom": 109}, {"atoms": "Si2–O4", "group": "OH", "length_ang": 1.602, "bond_order": 0.85, "charge": -0.92, "hydrogen_bonds_accepted": 0, "angle_from_the_leaving_atom": 110}], "other_changing_bonds": [{"atoms": "C5–H22", "length_ang": 1.249, "bond_order": 0.55}, {"atoms": "O9–H22", "length_ang": 1.464, "bond_order": 0.21}]}, {"point": "intermediate 1", "what": "an intermediate with the bond broken and nothing in its place", "molecules": "H₃PO₄ + SiH₂O₃ + CH₄ + 3 H₂O", "free_energy_at_25_C_kJ_per_mol": {"ωB97M-V": 138.4, "PBE0-D3(BJ)": 135.7, "r²SCAN-D4": 124.9, "LC-ωPBE-D3(BJ)": 147.8, "ωB97M-V in C-PCM": 133.8}, "energy_without_thermal_terms_by_ωB97M-V_kJ_per_mol": 83.2, "centre": "Si2", "centre's_charge": 1.95, "centre's_neighbours": [{"atoms": "Si2–C5", "group": "CH₄, which leaves", "length_ang": 3.104, "bond_order": 0, "charge": -0.67}, {"atoms": "Si2–O1", "group": "OH", "length_ang": 1.598, "bond_order": 0.86, "charge": -0.87, "hydrogen_bonds_accepted": 0, "angle_from_the_leaving_atom": 94}, {"atoms": "Si2–O3", "group": "OH", "length_ang": 1.582, "bond_order": 0.92, "charge": -0.89, "hydrogen_bonds_accepted": 0, "angle_from_the_leaving_atom": 93}, {"atoms": "Si2–O4", "group": "O", "length_ang": 1.537, "bond_order": 1.18, "charge": -1.01, "hydrogen_bonds_accepted": 2, "angle_from_the_leaving_atom": 89}], "imaginary_modes_counted_as_real_per_cm": ["30i"]}, {"point": "saddle 2", "what": "Between the two ends of its descents, Si2–O10 forms, H16 moves from O10 to O12, H20 moves from O6 to O4, H25 moves from O12 to O13 and H27 moves from O13 to O9.", "unstable_mode_per_cm": "57i", "that_mode_mostly_changes": ["Si2–O10"], "free_energy_at_25_C_kJ_per_mol": {"ωB97M-V": 151.1, "PBE0-D3(BJ)": 149.7, "r²SCAN-D4": 137.4, "LC-ωPBE-D3(BJ)": 160.7, "ωB97M-V in C-PCM": 145.8}, "energy_without_thermal_terms_by_ωB97M-V_kJ_per_mol": 93.4, "centre": "Si2", "centre's_charge": 1.95, "centre's_neighbours": [{"atoms": "Si2–C5", "group": "CH₄, which leaves", "length_ang": 3.915, "bond_order": 0, "charge": -0.67}, {"atoms": "Si2–O1", "group": "OH", "length_ang": 1.599, "bond_order": 0.87, "charge": -0.87, "hydrogen_bonds_accepted": 0, "angle_from_the_leaving_atom": 150}, {"atoms": "Si2–O3", "group": "OH", "length_ang": 1.582, "bond_order": 0.91, "charge": -0.89, "hydrogen_bonds_accepted": 0, "angle_from_the_leaving_atom": 67}, {"atoms": "Si2–O4", "group": "O", "length_ang": 1.537, "bond_order": 1.18, "charge": -1.02, "hydrogen_bonds_accepted": 2, "angle_from_the_leaving_atom": 67}, {"atoms": "Si2–O10", "group": "OH(P)", "length_ang": 3.063, "bond_order": 0.04, "charge": -0.87, "hydrogen_bonds_accepted": 0, "angle_from_the_leaving_atom": 88}]}, {"point": "the products' complex", "molecules": "SiH₅PO₇ + CH₄ + 3 H₂O", "free_energy_at_25_C_kJ_per_mol": {"ωB97M-V": -72.9, "PBE0-D3(BJ)": -70.0, "r²SCAN-D4": -79.0, "LC-ωPBE-D3(BJ)": -68.7, "ωB97M-V in C-PCM": -76.8}, "energy_without_thermal_terms_by_ωB97M-V_kJ_per_mol": -131.0, "centre": "Si2", "centre's_charge": 1.96, "centre's_neighbours": [{"atoms": "Si2–C5", "group": "CH₄, which leaves", "length_ang": 4.083, "bond_order": 0, "charge": -0.67}, {"atoms": "Si2–O1", "group": "OH", "length_ang": 1.619, "bond_order": 0.78, "charge": -0.93, "hydrogen_bonds_accepted": 0}, {"atoms": "Si2–O3", "group": "OH", "length_ang": 1.621, "bond_order": 0.79, "charge": -0.93, "hydrogen_bonds_accepted": 0}, {"atoms": "Si2–O4", "group": "OH", "length_ang": 1.627, "bond_order": 0.76, "charge": -0.91, "hydrogen_bonds_accepted": 0}, {"atoms": "Si2–O10", "group": "O(P)", "length_ang": 1.666, "bond_order": 0.63, "charge": -0.98, "hydrogen_bonds_accepted": 0}]}], "barrier": {"at_25_C_kJ_per_mol": {"ωB97M-V": 173.2, "PBE0-D3(BJ)": 158.8, "r²SCAN-D4": 148.5, "LC-ωPBE-D3(BJ)": 171.1, "ωB97M-V in C-PCM": 172.9}, "range_over_the_methods_kJ_per_mol": 24.7, "that_range_as_percent_of_ωB97M-V's_barrier": 14, "by_ωB97M-V_it_runs": "from the separate reactants to saddle 1", "its_parts_by_ωB97M-V_kJ_per_mol": {"energy_in_a_vacuum": 11.9, "the_continuum": 103.2, "zero_point_energy": 0.1, "thermal_enthalpy": -4.4, "minus_T_times_entropy": 62.4}, "the_same_rise_by_the_structures'_B3LYP-D4_kJ_per_mol": 165.9}, "rates": [{"celsius": 25, "barrier_by_ωB97M-V_kJ_per_mol": 173.2, "log10_of_the_rate_per_second_with_1_mol_per_L_of_etchant": {"ωB97M-V": -17.6, "PBE0-D3(BJ)": -15.0, "r²SCAN-D4": -13.2, "LC-ωPBE-D3(BJ)": -17.2, "ωB97M-V in C-PCM": -17.5}, "log10_of_the_dilute_rate_constant_from_the_separate_reactants_by_ωB97M-V_L_per_mol_s": -17.6}, {"celsius": 80, "barrier_by_ωB97M-V_kJ_per_mol": 184.7, "log10_of_the_rate_per_second_with_1_mol_per_L_of_etchant": {"ωB97M-V": -14.5, "PBE0-D3(BJ)": -12.3, "r²SCAN-D4": -10.8, "LC-ωPBE-D3(BJ)": -14.1, "ωB97M-V in C-PCM": -14.4}}, {"celsius": 160, "barrier_by_ωB97M-V_kJ_per_mol": 201.4, "log10_of_the_rate_per_second_with_1_mol_per_L_of_etchant": {"ωB97M-V": -11.3, "PBE0-D3(BJ)": -9.6, "r²SCAN-D4": -8.4, "LC-ωPBE-D3(BJ)": -11.1, "ωB97M-V in C-PCM": -11.3}}], "another_path": {"mechanism": "direct: no adduct of the new group was found to lie on the path", "points": ["the reactants' complex", {"point": "saddle 3", "what": "Between the two ends of its descents, Si2–O10 forms, Si2–C5 breaks, H23 moves from O12 to O11, H24 moves from O11 to C5 and H25 moves from O9 to O12.", "unstable_mode_per_cm": "1236i", "that_mode_mostly_changes": ["O11–H24", "C5–H24"], "free_energy_at_25_C_kJ_per_mol": {"ωB97M-V": 188.4, "PBE0-D3(BJ)": 176.8, "r²SCAN-D4": 166.6, "LC-ωPBE-D3(BJ)": 184.1, "ωB97M-V in C-PCM": 185.4}, "energy_without_thermal_terms_by_ωB97M-V_kJ_per_mol": 123.9, "centre": "Si2", "centre's_charge": 1.84, "centre's_neighbours": [{"atoms": "Si2–C5", "group": "CH₄, which leaves", "length_ang": 2.058, "bond_order": 0.45, "charge": -0.88}, {"atoms": "Si2–O1", "group": "OH", "length_ang": 1.681, "bond_order": 0.69, "charge": -0.86, "hydrogen_bonds_accepted": 1, "angle_from_the_leaving_atom": 131}, {"atoms": "Si2–O3", "group": "OH", "length_ang": 1.682, "bond_order": 0.69, "charge": -0.87, "hydrogen_bonds_accepted": 1, "angle_from_the_leaving_atom": 112}, {"atoms": "Si2–O4", "group": "OH", "length_ang": 1.712, "bond_order": 0.65, "charge": -0.94, "hydrogen_bonds_accepted": 0, "angle_from_the_leaving_atom": 90}, {"atoms": "Si2–O10", "group": "O(P)", "length_ang": 1.78, "bond_order": 0.5, "charge": -0.98, "hydrogen_bonds_accepted": 0, "angle_from_the_leaving_atom": 84}], "other_changing_bonds": [{"atoms": "C5–H24", "length_ang": 1.333, "bond_order": 0.45}, {"atoms": "O11–H24", "length_ang": 1.311, "bond_order": 0.33}]}, "the products' complex"], "barrier_at_25_C_kJ_per_mol": {"ωB97M-V": 188.4, "PBE0-D3(BJ)": 176.8, "r²SCAN-D4": 166.6, "LC-ωPBE-D3(BJ)": 184.1, "ωB97M-V in C-PCM": 185.4}}, "net_reaction": {"about": "That bond's reaction with the neutral reagent, between separate molecules in the continuum with no explicit water, each at 1 mol/L but for water, which is pure. Against eight measured equilibria, ωB97M-V's net reactions are 28 kJ/mol (109%) too favourable for the four in which HF replaces a borate's OH, and 6 (47%) off on average for the rest.", "smiles": "C[Si](O)(O)O + O=P(O)(O)O >> C + O=P(O)(O)O[Si](O)(O)O", "free_energy_at_25_C_kJ_per_mol": {"ωB97M-V": -91.8, "PBE0-D3(BJ)": -86.7, "r²SCAN-D4": -95.3, "LC-ωPBE-D3(BJ)": -88.9, "CCSD(T)": -94.4, "ωB97M-V in C-PCM": -102.0}, "energy_without_thermal_terms_by_ωB97M-V_kJ_per_mol": -101.2}, "other_saddles_or_held_points": {"about": "These are the structures' own B3LYP-D4 energies, with no thermal terms, above the reactants' complex. None is on the paths above.", "list": [{"between": ["intermediate 1", "an intermediate with the bond broken and nothing in its place"], "is_a_saddle": true, "energy_kJ_per_mol": 149.5, "changing_bonds_ang": ["O–H 1.20", "O–H 1.22"]}]}, "starts_in_the_search": 8182, "series": ["Si–CH₃, with OH or F on the centre, in which what changes is the number of F groups on the centre", "Si–CH₃, with OH or OSiH₃ on the centre, in which what changes is the number of OSiH₃ groups on the centre", "Si–CH₃, with OH or CH₃ on the centre, in which what changes is the number of CH₃ groups on the centre", "Si(OH)₃ bound to an organic group, in which what changes is the group that leaves", "Si(OH)₃ bound to a bridging C, in which what changes is the group that leaves", "Si(OH)₃–CH₃ with each etchant"], "structures_ang": {"the separate cluster": ["C -1.303 -0.130 0.599", "Si 0.368 -0.042 -0.171", "O 1.531 -0.867 0.659", "O 0.465 -0.794 -1.636", "O 0.737 1.563 -0.290", "H -1.301 0.343 1.595", "H -1.620 -1.178 0.714", "H -2.048 0.391 -0.025", "H 1.711 -0.606 1.575", "H -0.128 -0.497 -2.342", "H 1.587 1.818 -0.679"], "the reactants' complex": ["O -1.081 1.441 1.716", "Si -1.701 0.010 1.189", "O -0.414 -1.049 1.153", "O -2.325 0.125 -0.328", "C -3.023 -0.543 2.342", "O 2.913 0.380 -0.897", "P 2.311 0.997 0.410", "O 1.976 -0.163 1.405", "O 3.518 1.773 1.064", "O 1.172 1.929 0.180", "O 1.136 -0.734 -2.426", "O -0.072 -2.683 -0.895", "O -0.478 1.363 -1.944", "H -0.278 1.757 1.241", "H -0.358 -1.710 0.400", "H -1.755 0.569 -1.002", "H -2.618 -0.690 3.355", "H -3.456 -1.498 2.003", "H -3.834 0.201 2.398", "H 2.256 -0.098 -1.513", "H 1.025 -0.542 1.333", "H 4.312 1.246 1.267", "H 1.406 -0.898 -3.343", "H 0.486 0.017 -2.451", "H 0.344 -2.056 -1.533", "H -0.895 -2.970 -1.321", "H -0.692 2.091 -2.547", "H 0.127 1.734 -1.257"], "saddle 1": ["O 0.410 -0.124 -3.835", "Si 0.182 -0.197 -2.227", "O 1.574 -0.560 -1.507", "O -0.578 1.159 -1.837", "C -1.062 -1.751 -2.056", "O 0.216 -2.605 2.144", "P 0.220 -1.109 1.593", "O -0.201 -0.268 2.864", "O -0.876 -1.054 0.545", "O 1.588 -0.708 1.101", "O -2.001 1.468 0.344", "O 2.102 2.014 0.967", "O -0.212 2.312 2.306", "H 1.026 -0.740 -4.259", "H 1.639 -0.638 -0.507", "H -1.103 1.318 -0.991", "H -1.698 -2.404 -1.422", "H -1.805 -1.303 -2.734", "H -0.391 -2.468 -2.551", "H 0.936 -2.816 2.764", "H -0.218 0.731 2.724", "H -0.864 -1.369 -0.884", "H -1.469 1.939 1.023", "H -1.861 0.524 0.571", "H 2.010 2.253 0.032", "H 1.988 1.034 0.989", "H -0.213 2.982 3.007", "H 0.663 2.379 1.838"], "intermediate 1": ["O 2.199 3.185 0.000", "Si 1.473 1.791 -0.290", "O 0.601 1.798 -1.610", "O 1.788 0.583 0.606", "C -0.969 2.427 1.518", "O 1.145 -1.785 -0.166", "P -0.266 -2.248 0.351", "O -0.185 -2.502 1.895", "O -0.711 -3.450 -0.396", "O -1.231 -1.002 0.236", "O 0.968 -0.464 3.034", "O -1.094 -0.057 -2.236", "O -0.580 -2.555 -3.079", "H 2.022 3.975 -0.539", "H -0.013 1.040 -1.895", "H -1.274 -0.599 -0.682", "H -1.806 3.103 1.742", "H -0.041 3.021 1.546", "H -1.141 1.985 0.526", "H 1.434 -0.859 0.142", "H 0.256 -1.740 2.412", "H -0.912 1.628 2.268", "H 1.313 0.018 2.246", "H 1.752 -0.707 3.550", "H -0.888 -0.932 -2.674", "H -1.894 0.288 -2.661", "H -0.669 -3.007 -2.209", "H -1.278 -2.934 -3.635"], "saddle 2": ["O 0.986 3.432 1.402", "Si 0.806 2.105 0.528", "O -0.177 2.310 -0.695", "O 1.651 0.874 0.895", "C 1.761 -0.089 -2.571", "O 0.548 -1.435 0.535", "P -0.810 -1.400 1.330", "O -0.502 -1.489 2.858", "O -1.716 -2.475 0.860", "O -1.395 0.067 1.150", "O 1.506 -0.011 3.515", "O -1.936 0.524 -1.405", "O -1.865 -2.102 -1.929", "H 0.467 4.232 1.212", "H -0.739 1.587 -1.113", "H -1.755 0.243 0.229", "H 0.710 -0.141 -2.259", "H 2.129 0.940 -2.445", "H 1.849 -0.382 -3.627", "H 1.080 -0.578 0.615", "H 0.295 -0.926 3.176", "H 2.360 -0.769 -1.949", "H 1.728 0.361 2.629", "H 2.282 -0.527 3.782", "H -1.916 -0.418 -1.736", "H -2.783 0.906 -1.683", "H -1.886 -2.379 -0.985", "H -2.678 -2.460 -2.319"], "the products' complex": ["O -2.174 0.405 -0.809", "Si -1.349 -0.917 -0.368", "O -1.983 -1.633 0.940", "O -1.359 -1.962 -1.615", "C 1.023 0.282 -3.467", "O 0.075 1.197 1.817", "P 1.067 0.569 0.768", "O 1.411 1.738 -0.207", "O 2.286 -0.043 1.344", "O 0.229 -0.492 -0.044", "O -0.683 2.588 -1.543", "O -0.861 -0.773 3.273", "O 1.596 -1.859 3.353", "H -1.690 1.205 -1.128", "H -1.676 -1.359 1.841", "H -1.052 -2.871 -1.476", "H -0.051 0.432 -3.287", "H 1.547 1.243 -3.370", "H 1.173 -0.119 -4.481", "H 1.420 -0.426 -2.727", "H 0.637 2.116 -0.734", "H -1.292 -0.664 4.134", "H -1.037 3.446 -1.256", "H -0.524 2.673 -2.497", "H -0.009 -1.269 3.426", "H -0.308 0.537 2.480", "H 1.644 -2.761 3.000", "H 1.944 -1.282 2.633"], "saddle 3": ["O -0.069 -0.821 1.721", "Si 0.342 -1.176 0.131", "O -0.703 -2.193 -0.707", "O 1.458 -2.372 0.635", "C 1.784 -0.365 -1.093", "O -3.024 0.911 -0.707", "P -1.688 1.236 0.054", "O -1.951 0.936 1.591", "O -1.331 2.663 -0.180", "O -0.614 0.227 -0.405", "O 2.270 1.024 1.069", "O 1.107 3.343 0.768", "O -3.346 -1.646 -0.965", "H 0.336 -1.382 2.398", "H -0.480 -3.132 -0.631", "H 2.010 -2.783 -0.044", "H 1.220 -1.038 -1.770", "H 1.707 0.605 -1.605", "H 2.809 -0.759 -1.092", "H -3.216 -0.086 -0.815", "H -1.298 0.249 1.916", "H 1.550 3.892 0.103", "H 1.848 1.939 0.943", "H 1.881 0.249 0.086", "H 0.207 3.148 0.395", "H 3.229 1.147 0.976", "H -2.394 -1.922 -0.919", "H -3.646 -1.890 -1.854"]}, "run_times": ["search by a learned potential (OrbMol-v2) plus a model of solvation (28 atoms): 667 s on 32 vCPUs (AMD EPYC).", "convergence of saddles, with the descents to their ends, by B3LYP-D4 in C-PCM water, in PySCF, 5 runs (28 atoms): 521 to 1,113 s each on 8 vCPUs (AMD EPYC, Intel Xeon).", "relaxation of the lowest candidates by B3LYP-D4 in C-PCM water, in PySCF, 4 runs (14 to 28 atoms): 173 to 564 s each on 8 vCPUs (AMD EPYC, Intel Xeon).", "vibrations by B3LYP-D4 in C-PCM water, in PySCF, 6 runs (28 atoms): 520 to 745 s each on 32 vCPUs (AMD EPYC).", "search by a learned potential (OrbMol-v2) plus a model of solvation, 3 runs (11 to 17 atoms): 84 to 428 s each on 16 vCPUs (AMD EPYC, Intel Xeon).", "relaxation of the lowest candidates by B3LYP-D4 in C-PCM water, in PySCF, 4 runs (5 to 17 atoms): 18 to 276 s each on 4 vCPUs (AMD EPYC).", "vibrations by B3LYP-D4 in C-PCM water, in PySCF, 3 runs (5 to 11 atoms): 10 to 157 s each on 4 vCPUs (AMD EPYC).", "vibrations by B3LYP-D4 in C-PCM water, in PySCF, 2 runs (14 to 17 atoms): 196 to 212 s each on 16 vCPUs (AMD EPYC).", "search by a learned potential (OrbMol-v2) plus a model of solvation, 2 runs (5 to 8 atoms): 12 to 161 s each on 4 vCPUs (AMD EPYC).", "def2-TZVPD single points in PySCF, in four functionals in SMD water, and in ωB97M-V also in C-PCM and a vacuum, 6 runs (28 atoms): 528 to 632 s each on 8 vCPUs (AMD EPYC, Intel Xeon).", "def2-TZVPD single points in PySCF, in four functionals in SMD water, and in ωB97M-V also in C-PCM and a vacuum, 5 runs (5 to 17 atoms): 22 to 249 s each on 4 vCPUs (AMD EPYC)."]}